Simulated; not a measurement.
{"step": "Al(N(CH3)2)3F* → Al(N(CH3)2)3* + F*", "face": "RuAl(110)", "about": "Part of a network of reactions for the thermal atomic layer deposition of RuAl on itself. The slab was cut from the crystal at rev-vdW-DF2's lattice (a = 2.993 Å), and is 6.3 Å thick, with its lowest 50% of atoms held and Al and Ru outermost. In rev-vdW-DF2 its surface energy is 42% above that of the lowest face that was tried, (100), at chemical potentials midway between those of the film's equilibria with its two neighbouring solids. In rev-vdW-DF2's tests of this slab with Cl, CO and an adatom, a finer k-mesh than the energies' moved an energy of adsorption by up to 0.007 eV (0.4%), a wider cell (where the site was the same) by 0.01 eV (0.6%), and more held layers by 0.05 eV (2.7%), where the percentages are of those energies' mean size. The clean slab has no moment in rev-vdW-DF2, but r²SCAN+rVV10 has a magnetic state that is 1 meV an atom lower, which isn't used.", "method": "Plane-wave PAW DFT in our DFT code. rev-vdW-DF2 made the structures and vibrations, from starts that learned potentials proposed, and r²SCAN+rVV10, optB88-vdW and RPBE are single points on those structures. optB88-vdW is close kin to rev-vdW-DF2, so their agreement shows little, and RPBE has no dispersion, so it binds large fragments too weakly. A star marks what is adsorbed. Each fragment is alone in its cell on a clean face, where a film that grows is crowded and rough. Energies are electronic, with no zero-point energy unless they say so. The slab is Al56Ru56, with its lowest 56 atoms held, in a cell of 1.77 nm² by 25 Å, with a dipole correction. Its k-mesh is 2×2 shifted for structures and 3×3 shifted for energies, which are extrapolated from a Gaussian smearing of 0.2 eV. Each energy had a search for lower electronic states. rev-vdW-DF2's also tested for a magnet, and the other methods have spin only where it found one. Wavenumbers are with the slab held still, so by the reduced mass the stretch of a bond to one of its atoms is too low, by up to about half where that atom is much the lighter. Reactants and products are each at their lowest found, and apart, from runs that aren't among those timed here. For a metal complex that any cycle doses, a whole silane, H2, O2, O3 and N2O, that is only among the forms in which it lands from the gas. Atoms count as bonded within 1.22 times the sum of their covalent radii plus 0.1 Å, and hollows of different stacking aren't told apart.", "search": "The learned potential PET-MAD began 18 scans and 40 guesses with the bonds half made, and refined the lowest, which it also tried at 24 other places. Another learned potential climbed from 32 copies of the lowest tops. DFT tried 2 of the lowest paths, and a lower one may exist. Moves between sites and conformers are taken to be faster than the step. One calculator jumped between all these structures, which is the likely cause of any warning on its trajectory's energy.", "known_errors": ["Against 15 barriers of small molecules on Ru, Rh, Ir and NiAl, derived from measurements (three are those of functionals that match molecular beams, one of them RPBE), the mean absolute error was 0.41 eV (46% of the mean size) in rev-vdW-DF2, 0.50 (55%) in r²SCAN+rVV10, 0.35 (39%) in optB88-vdW and 0.16 (18%) in RPBE. On average rev-vdW-DF2 put the 7 from the gas 0.56 eV (77%) too low, the 5 splittings on the surface 0.29 eV (31%) too low and the 3 recombinations 0.28 eV (22%) too high. In rev-vdW-DF2, 29 differences between them of over 0.2 eV (0.87 on average) were 58% off, and 86% had the right sign. So rev-vdW-DF2 missed our pass mark (0.2 eV and 25%, with differences under 50% off and 85% right in sign). RPBE met it. Trends between faces are barely tested. No measured case had a halogen, a precursor or a large ligand, or was on Mo or a silicide.", "In all 26 whole reactions that were checked against tabulated enthalpies (of metal halides, carbonyls and RuO₄), all four methods put the way from the gaseous precursor to the film too far uphill, by a mean 1.6 to 1.9 eV a molecule (47% to 57% of the mean size). Their spread doesn't show this error, and how it's shared among the steps is unknown.", "A random 162 steps were searched again on PET-MAD alone, about three times as hard and from another seed. In rev-vdW-DF2 its top was over 0.1 eV lower (about 14% of a typical barrier) in 24, and that much higher in 11. Only 10 of the lower ones were converged saddles that lead to the products, and those were at most 0.5 eV lower.", "As a test of the program alone, VASP made r²SCAN+rVV10 single points on the same structures for 1099 steps of smaller fragments without spin. Its barriers differed from our DFT code's by a mean 0.004 eV (0.6% of their mean size), and by at most 0.03."], "outcome": "The top is a saddle that was converged on DFT's forces, with a negative curvature along its mode. DFT relaxations from its two sides gave the structures before and after it. Those could stop at 0.05 eV/Å, so either may be a shelf and no true minimum.", "top_above_the_reactants_eV": {"rev-vdW-DF2": 1.15, "r²SCAN+rVV10": 1.23, "optB88-vdW": 1.16, "RPBE": 0.92, "range": "0.31 eV, 28% of their mean size (0.08 eV without RPBE)"}, "reaction_energy_eV": {"rev-vdW-DF2": 0.37, "r²SCAN+rVV10": 0.44, "optB88-vdW": 0.42, "RPBE": 0.24, "range": "0.20 eV, 54% of their mean size (0.07 eV without RPBE)", "signs": "agree"}, "rates": {"about": "By transition-state theory, at kT/h over the highest in free energy of the top and the two sides, with no tunnelling, diffusion or count of equivalent paths. Where two fragments meet, a constant is per site, and is to be multiplied by both coverages. The adsorbate's atoms vibrate harmonically on a rigid slab, with imaginary modes and those under 50 cm⁻¹ raised to that, which understates the entropy of what is loosely bound.", "°C": [200, 300, 400], "forward": {"rev-vdW-DF2_zero_point_change_to_the_top_eV": -0.1, "rev-vdW-DF2_prefactor_over_the_top_at_300_°C_per_s": "8.4e+13", "log10_rate_constant_per_s": {"rev-vdW-DF2": [2.6, 4.7, 6.1], "r²SCAN+rVV10": [1.9, 4.1, 5.6], "optB88-vdW": [2.6, 4.6, 6.1], "RPBE": [5.2, 6.8, 7.9], "range": [3.3, 2.7, 2.3], "range_without_RPBE": [0.7, 0.6, 0.5]}}, "backward": {"rev-vdW-DF2_zero_point_change_to_the_top_eV": -0.02, "rev-vdW-DF2_prefactor_over_the_top_at_300_°C_per_s": "3.9e+13", "log10_rate_constant_per_s": {"rev-vdW-DF2": [5.4, 6.9, 7.9], "r²SCAN+rVV10": [5.4, 6.9, 8.0], "optB88-vdW": [5.9, 7.3, 8.2], "RPBE": [6.6, 7.9, 8.8], "range": [1.2, 1.0, 0.9], "range_without_RPBE": [0.5, 0.4, 0.3]}}}, "in_rev-vdW-DF2": {"apart": {"Al(N(CH3)2)3F*": "Al to 1 Al and 2 Ru; N to 1 Ru (×2); N to 1 Al", "Al(N(CH3)2)3*": "Al to 1 Al and 2 Ru; N to 1 Ru (×2); H to 1 Ru", "F*": "F to 2 Al"}, "along_the_path": {"before": {"eV_against_the_top_on_the_structures_mesh": -0.04, "parting_Al1–F29_Å": 1.98, "bonded": "Al to 1 Al and 2 Ru; N to 1 Ru; N to 1 Al; F to 1 Al"}, "top": {"eV_against_the_top_on_the_structures_mesh": 0.0, "parting_Al1–F29_Å": 2.43, "bonded": "Al to 1 Al and 2 Ru; N to 1 Ru; N to 1 Al; F to 1 Al"}, "after": {"eV_against_the_top_on_the_structures_mesh": -0.23, "parting_Al1–F29_Å": 3.46, "bonded": "Al to 1 Al and 2 Ru; N to 1 Ru; N to 1 Al; F to 1 Al and 1 Ru"}}, "at_the_top": {"bonds_to_the_slab_Å": {"Al1–Ru(s)": [2.74, 2.74], "Al1–Al(s)": [2.77], "N15–Ru(s)": [2.25], "N24–Al(s)": [2.11], "F29–Al(s)": [1.82]}, "own_bonds_Å": {"Al1–N6": 1.83, "C2–N6": 1.45, "N6–C7": 1.45, "Al1–N15": 1.94, "C11–N15": 1.48, "N15–C16": 1.47, "Al1–N24": 2.0, "C20–N24": 1.46, "N24–C25": 1.47}, "bader_charge_e": -0.8, "bader_charges_e": {"Al1": 2.29, "C2": 0.35, "N6": -1.34, "C7": 0.36, "C11": 0.29, "N15": -1.25, "C16": 0.32, "C20": 0.29, "N24": -1.44, "C25": 0.3, "F29": -0.89}, "work_function_eV": {"clean": 4.91, "with_it": 4.36}, "d_band_centre_of_the_bonded_atoms_when_clean_eV": -0.83, "largest_move_of_a_slab_atom_Å": 0.2, "wavenumbers_cm-1": "86i 48 63 69 72 90 105 122 147 154 164 165 181 196 204 217 225 233 240 262 282 293 314 324 347 367 385 403 413 460 500 537 592 882 901 964 994 999 1032 1051 1062 1069 1072 1084 1095 1108 1111 1161 1179 1190 1239 1324 1341 1376 1378 1390 1397 1407 1410 1411 1413 1418 1422 1429 1433 1443 1445 1452 1463 2505 2532 2816 2825 2832 2853 2862 2865 2886 2893 2911 2918 2959 3011 3026 3057 3069 3091", "structure_Å": "Al1 0.00 0.00 2.27; C2 0.27 0.64 4.99; H3 0.54 -0.05 5.82; H4 0.50 1.67 5.35; H5 -0.82 0.57 4.84; N6 0.99 0.31 3.78; C7 2.42 0.42 3.96; H8 2.71 1.45 4.28; H9 2.96 0.21 3.02; H10 2.79 -0.27 4.74; C11 -0.33 -2.76 2.98; H12 -0.33 -2.65 4.08; H13 0.71 -2.82 2.65; H14 -0.83 -3.71 2.73; N15 -1.06 -1.62 2.37; C16 -2.41 -1.71 2.94; H17 -3.06 -0.89 2.62; H18 -2.90 -2.66 2.63; H19 -2.37 -1.71 4.05; C20 -2.65 1.70 2.59; H21 -3.11 2.59 2.05; H22 -3.23 0.81 2.37; H23 -2.78 1.94 3.67; N24 -1.23 1.57 2.23; C25 -0.56 2.80 2.65; H26 -0.92 3.70 2.04; H27 -0.81 3.06 3.69; H28 0.53 2.72 2.56; F29 1.90 -1.38 1.64; Al(s) -1.10 1.38 0.13; Ru(s) 1.35 0.57 -0.04; Ru(s) -1.10 -1.32 0.14; Al(s) 1.39 -2.10 0.05"}}, "notes": ["Whatever has over nine atoms other than H is in a wider cell than the rest. Each energy is taken against its own cell's clean slab."], "run_times": ["a search for a fragment's poses with the learned potential PET-MAD (141 atoms): 949 s on 16 vCPUs (AMD EPYC).", "a search for a step's saddles with the learned potential PET-MAD (141 atoms): 2,642 s on 16 vCPUs (AMD EPYC).", "rev-vdW-DF2 search for a saddle and its ends in our DFT code, with the learned potential PET-MAD choosing the steps (141 atoms): 7,130 s on 16 vCPUs (Intel Xeon).", "rev-vdW-DF2 relaxation of a slab in our DFT code (112 atoms): 59 s on 16 vCPUs (Intel Xeon).", "rev-vdW-DF2 single point on a slab in our DFT code, with a search for lower electronic states, 3 runs (112 to 141 atoms): 43 to 1,091 s each on 16 vCPUs (AMD EPYC, Intel Xeon).", "r²SCAN+rVV10 single point on a slab in our DFT code, with a search for lower electronic states, 2 runs (112 to 141 atoms): 177 to 508 s each on 16 vCPUs (AMD EPYC, Intel Xeon).", "optB88-vdW single point on a slab in our DFT code, with a search for lower electronic states, 2 runs (112 to 141 atoms): 202 to 302 s each on 16 vCPUs (Intel Xeon).", "RPBE single point on a slab in our DFT code, with a search for lower electronic states, 2 runs (112 to 141 atoms): 69 to 164 s each on 16 vCPUs (AMD EPYC, Intel Xeon).", "searches for saddles and their ends with a learned potential, and not DFT (141 atoms): 11 s on one shared H100.", "rev-vdW-DF2 force constants of an adsorbate by finite differences in our DFT code, 5 runs (141 atoms): 934 to 2,610 s each on 16 vCPUs (AMD EPYC, Intel Xeon)."]}